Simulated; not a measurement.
{"formula": "MgSe2O6F2", "space_group": "P-3", "property": "band gap under pressure", "method": {"name": "r²SCAN+rVV10, from cells of slightly less and more volume with the shape and atoms relaxed, at 0 K", "program": "dft", "known_error": "In our tests of r²SCAN on nine mostly stiff crystals without moments, the gap's dE/d ln V was on average 1.0 eV from the measured one and its dE/dP 7 meV per GPa, though a soft crystal's error per GPa can be many times that."}, "notes": ["Its molecules, chains or layers are only weakly bound to one another, so the modulus, and any slope per GPa, is rough.", "The remaining notes are on the crystal's structure and ground state.", "The gap in r²SCAN+rVV10 is typically 20 to 30% too narrow, by our tests."], "caution": "Some of these results are doubtful; see the notes after them.", "values": {"gap_slope_with_pressure_meV_per_GPa": 15.2, "gap_slope_with_log_volume_eV": -0.34, "least_direct_gap_slope_with_log_volume_eV": -0.08, "hydrostatic_bulk_modulus_GPa": 22.4}, "structure": {"cell": {"a": 5.163, "c": 6.785}, "sites": [["Mg", "1a", 0, 0, 0], ["Se", "2d", "1/3", "2/3", 0.2288], ["O", "6g", 0.0487, 0.3448, 0.1774], ["F", "2d", "1/3", "2/3", 0.481]], "relaxed_in": "r²SCAN+rVV10", "starting_structure": "a calculated one from the Alexandria database"}, "ground_state": {"method": "r²SCAN+rVV10", "program": "dft", "energy_above_hull_meV_per_atom": 74, "band_gap_eV": 4.52, "magnetic_order": "none"}, "notes_on_the_results": {"notes": ["With 2% less and more volume (steps of 0.02 in ln V), and the shape and atoms relaxed, the pressure changes by +0.50 and −0.40 GPa, which is a bulk modulus of 22.4 GPa. Each 1% of volume changes a by 0.25% and c by 0.49%.", "The r²SCAN+rVV10 gap changes by +8 meV when squeezed and by −5 meV when stretched, so dE/d ln V is −0.34 eV and dE/dP is 15.2 meV per GPa.", "The least direct gap changes by +3 meV when squeezed and by 0 meV when stretched, so its dE/d ln V is −0.08 eV and its dE/dP is 3.7 meV per GPa. The two sides differ, so that slope is rough.", "A slope of under 1 eV in the volume is within the method's error, so even its sign is unsure."]}, "run_times": {"this_property": ["r²SCAN+rVV10 relaxation in a fixed cell, 7 runs (11 atoms, 294 k-points): from 7 s (1 step) to 15 s (6 steps) on 16 vCPUs (AMD EPYC), summing to 71 s.", "r²SCAN+rVV10 single point with band energies, 3 runs (11 atoms, 72 k-points, bands at 49 k-points): 6 to 10 s each on 4 vCPUs, summing to 25 s.", "Together these used 21 vCPU-minutes."]}}